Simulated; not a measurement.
{"formula": "Ti5GaSn2", "space_group": "I4/mcm", "property": "electric field gradients and quadrupole couplings", "method": {"name": "r²SCAN", "program": "dft", "known_error": "In our tests on 74 crystals, none a known magnet or with a U, 83 quadrupole couplings lay typically 10% from the measured ones, but small ones can be far off, and in four salts with nearly degenerate d orbitals Fe's Mössbauer splittings were mostly 1.6 to 3 times too large."}, "notes": ["The gradients are for atoms at rest. Vzz is the tensor's principal value of largest size. A coupling is the size of eQVzz/h, for the isotope's tabulated quadrupole moment Q (Stone, IAEA, INDC(NDS)-0833, 2021). A site's number counts its element's sites in the structure's order.", "Spin–orbit coupling is left out, which can move the gradients at and beside Sn. In our tests it moved some heavy elements' by next to nothing, and Bi's in Bi₂Se₃ by over half.", "The gradients are those of the magnetic state, whose order, uneven filling of the orbitals or slight distortion can give a site a gradient or an asymmetry that the structure's symmetry forbids. Where it makes a site's atoms differ, the largest is given. An NQR line leaves out the hyperfine field of that order, which would split it.", "The remaining notes are on the crystal's structure and ground state.", "r²SCAN can give a metal moments that are too large, or that the real one lacks, and can choose the wrong order."], "caution": "Some of these results are doubtful; see the notes after them.", "structure": {"cell": {"a": 10.571, "c": 5.12}, "sites": [["Ti", "4b", 0, 0.5, 0.25], ["Ti", "16k", 0.0735, 0.2162, 0], ["Ga", "4a", 0, 0, 0.25], ["Sn", "8h", 0.165, 0.665, 0]], "relaxed_in": "r²SCAN", "starting_structure": "a guess, made by putting other elements into another crystal's structure, and relaxing or resizing it with learned potentials"}, "values": {"sites": {"Ti1": {"Vzz_1e21_V_per_m2": 0.6, "asymmetry": 0.0, "isotope": "49Ti", "quadrupole_coupling_size_MHz": 3.6, "highest_NQR_line_MHz": 0.771}, "Ti2": {"Vzz_1e21_V_per_m2": 0.69, "asymmetry": 0.88, "isotope": "49Ti", "quadrupole_coupling_size_MHz": 4.13, "highest_NQR_line_MHz": 0.811}, "Ga": {"Vzz_1e21_V_per_m2": 4.79, "asymmetry": 0.0, "Vzz_axis": "along c (towards a neighbouring Ga)", "isotope": "69Ga", "quadrupole_coupling_size_MHz": 19.8, "highest_NQR_line_MHz": 9.9}, "Sn": {"Vzz_1e21_V_per_m2": 9.48, "asymmetry": 0.54}}}, "ground_state": {"method": "r²SCAN", "program": "dft", "energy_above_hull_meV_per_atom": 0, "magnetic_order": "antiferromagnetic", "kind_of_order_is_decided_in_this_method": false}, "notes_on_the_results": {"notes": ["By Löwdin's projections, Ga's p orbital along the axis of Vzz holds 0.77 electrons, and the two across it 1.00 each on average. These counts move charge from anions to cations, so they compare only between sites with like neighbours, and to about 0.03 electron. In our tests such counts followed large changes of a gradient, but not always those of about 10%.", "At Ti1, Ti2 and Sn, a coarser mesh of k-points may change the gradient by up to a quarter, or by 0.04 × 10²¹ V/m² where it is small.", "Where the asymmetry is near 1, Vzz's sign and axis say little.", "The remaining notes are on the crystal's structure and ground state.", "The magnetic order is undecided, since the lowest states are too close to rank with confidence."]}, "run_times": {"this_property": ["r²SCAN single point with electric field gradients, 2 runs (32 atoms, spin-polarised): 60 s (90 k-points) and 73 s (180 k-points) on 16 vCPUs (AMD EPYC).", "r²SCAN single point (32 atoms, 160 k-points, spin-polarised): 84 s on 16 vCPUs (AMD EPYC).", "Together these used 58 vCPU-minutes."]}}